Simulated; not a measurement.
{"material": "amorphous Be₀.₇Mg₀.₃O₁ on GaN", "family": "amorphous insulators on GaN and silicon carbide", "design": {"channel": "GaN", "host": "Be", "guest": "Mg", "share": 0.3, "nitrogen": 0}, "what": "one periodic stack of amorphous Be₀.₇Mg₀.₃O₁ and GaN(0001), with two interfaces", "formula": "Be54Ga120Mg23H18N120O86", "method": "Quenched from the melt with the learned potential PET-MAD, and partly relaxed in r²SCAN with the channel's inner planes held. The barriers use this stack's line-up, HSE06 edges for the channel, and dielectric-dependent PBE0 edges for the vibrating glass. The channel is two mirrored halves, whose backs are capped with hydrogen and face each other across a gap.", "check_against_measurements": {"summary": "Barriers for holes were compared with 18 photoemission values from three groups, mostly of simple oxides on GaN. A change of insulator within one group's values was 0.63 eV off, against 1.03 eV for predicting no change, but among the metal oxides alone it was hardly better than predicting no change. Barriers for electrons failed the same check (1.6 eV off, no better than no change), and oxynitrides, the interface's own dipole and the other properties are unchecked.", "properties": {"barrier for holes": {"bar": "missed, with an error in a change of 0.63 eV, where 0.5 was allowed and predicting no change gives 1.03", "least_change_taken_as_resolved": "0.65 eV"}}, "failed": {"barrier for electrons": "an error in a change of 1.63 eV, against a bar of 0.50 and 1.60 for predicting no change"}}, "known_limit": "Against 12 measured cases on GaN and SiC, ten of this method's conduction edges were within about 0.8 eV, as often high as low. MgO's was about 3 eV too low, and that of an oxide of Al and Ti 1.5 eV too high. So a change in the barrier for electrons between insulators was no better than predicting none.", "caveats": ["By our own rule, a cell is partly crystallised if its cations' strongest Bragg peak is over half a perfect crystal's. Glassy ones have 0.15 to 0.4 of it, and some lie between.", "The hybrid's gaps of these glasses can miss those of real films by about 2 eV either way. Silica's is 9.9 eV against a measured 8.9 (Afanas'ev and Stesmans, 2000), and MgO's barriers on GaN are 2.3 eV for holes and 0.1 for electrons, against a measured 1.2 and 2.8 (Supardan and colleagues, 2019)."], "quench_ps": 13.8, "partly_crystallised": false, "strongest_bragg_peak_of_the_cations": 0.218, "barriers_ev": {"electrons": 2.17, "holes": 2.042}, "r2scan_gap_at_one_k_point_ev": 2.302, "largest_force_left_ev_angstrom": 0.918, "structure_from_learned_potential": {"lattice_angstrom": [[9.567, 5.524, 0.0], [-9.567, 5.524, 0.0], [0.0, 0.0, 46.345]], "sites_fractional": [["Ga", 0.0007, 0.5001, 0.6043], ["Ga", 0.1647, 0.8333, 0.6048], ["Ga", 0.0004, 0.0042, 0.6041], ["Ga", 0.1704, 0.3379, 0.6047], ["Ga", 0.332, 0.6685, 0.602], ["Ga", 0.3357, 0.1739, 0.6079], ["Ga", 0.4994, 0.505, 0.6043], ["Ga", 0.6683, 0.8361, 0.6017], ["Ga", 0.5029, 0.0041, 0.6086], ["Ga", 0.6705, 0.3335, 0.6083], ["Ga", 0.8344, 0.662, 0.6065], ["Ga", 0.8319, 0.1656, 0.6052], ["N", 0.1642, 0.6682, 0.59], ["N", 0.3341, 0.0041, 0.594], ["N", 0.1702, 0.1706, 0.5916], ["N", 0.3328, 0.5013, 0.5898], ["N", 0.4996, 0.8377, 0.5914], ["N", 0.5042, 0.3376, 0.5933], ["N", 0.6711, 0.6669, 0.5911], ["N", 0.8346, 0.0039, 0.5898], ["N", 0.6668, 0.1677, 0.592], ["N", 0.8326, 0.4971, 0.5912], ["N", 0.9981, 0.8338, 0.5924], ["N", 0.0009, 0.3321, 0.592], ["Ga", 0.1657, 0.6667, 0.5486], ["Ga", 0.3342, 0.0011, 0.5506], ["Ga", 0.1678, 0.1674, 0.5495], ["Ga", 0.3332, 0.4997, 0.5484], ["Ga", 0.5, 0.8351, 0.5492], ["Ga", 0.5011, 0.3335, 0.5504], ["Ga", 0.6678, 0.6661, 0.5491], ["Ga", 0.834, 0.0014, 0.5485], ["Ga", 0.6665, 0.167, 0.55], ["Ga", 0.8324, 0.499, 0.5496], ["Ga", 0.9992, 0.8328, 0.5497], ["Ga", 0.9999, 0.3328, 0.5495], ["N", 0.0, 0.5, 0.5356], ["N", 0.1667, 0.8333, 0.5356], ["N", 0.0, 0.0, 0.5356], ["N", 0.1667, 0.3333, 0.5356], ["N", 0.3333, 0.6667, 0.5356], ["N", 0.3333, 0.1667, 0.5356], ["N", 0.5, 0.5, 0.5356], ["N", 0.6667, 0.8333, 0.5356], ["N", 0.5, 0.0, 0.5356], ["N", 0.6667, 0.3333, 0.5356], ["N", 0.8333, 0.6667, 0.5356], ["N", 0.8333, 0.1667, 0.5356], ["Ga", 0.0, 0.5, 0.4933], ["Ga", 0.1667, 0.8333, 0.4933], ["Ga", 0.0, 0.0, 0.4933], ["Ga", 0.1667, 0.3333, 0.4933], ["Ga", 0.3333, 0.6667, 0.4933], ["Ga", 0.3333, 0.1667, 0.4933], ["Ga", 0.5, 0.5, 0.4933], ["Ga", 0.6667, 0.8333, 0.4933], ["Ga", 0.5, 0.0, 0.4933], ["Ga", 0.6667, 0.3333, 0.4933], ["Ga", 0.8333, 0.6667, 0.4933], ["Ga", 0.8333, 0.1667, 0.4933], ["N", 0.1667, 0.6667, 0.4795], ["N", 0.3333, 1.0, 0.4795], ["N", 0.1667, 0.1667, 0.4795], ["N", 0.3333, 0.5, 0.4795], ["N", 0.5, 0.8333, 0.4795], ["N", 0.5, 0.3333, 0.4795], ["N", 0.6667, 0.6667, 0.4795], ["N", 0.8333, 1.0, 0.4795], ["N", 0.6667, 0.1667, 0.4795], ["N", 0.8333, 0.5, 0.4795], ["N", 0.0, 0.8333, 0.4795], ["N", 1.0, 0.3333, 0.4795], ["Ga", 0.1667, 0.6667, 0.4373], ["Ga", 0.3333, 1.0, 0.4373], ["Ga", 0.1667, 0.1667, 0.4373], ["Ga", 0.3333, 0.5, 0.4373], ["Ga", 0.5, 0.8333, 0.4373], ["Ga", 0.5, 0.3333, 0.4373], ["Ga", 0.6667, 0.6667, 0.4373], ["Ga", 0.8333, 1.0, 0.4373], ["Ga", 0.6667, 0.1667, 0.4373], ["Ga", 0.8333, 0.5, 0.4373], ["Ga", 0.0, 0.8333, 0.4373], ["Ga", 1.0, 0.3333, 0.4373], ["N", 0.0, 0.5, 0.4235], ["N", 0.1667, 0.8333, 0.4235], ["N", 0.0, 0.0, 0.4235], ["N", 0.1667, 0.3333, 0.4235], ["N", 0.3333, 0.6667, 0.4235], ["N", 0.3333, 0.1667, 0.4235], ["N", 0.5, 0.5, 0.4235], ["N", 0.6667, 0.8333, 0.4235], ["N", 0.5, 0.0, 0.4235], ["N", 0.6667, 0.3333, 0.4235], ["N", 0.8333, 0.6667, 0.4235], ["N", 0.8333, 0.1667, 0.4235], ["Ga", 0.0, 0.5, 0.3812], ["Ga", 0.1667, 0.8333, 0.3812], ["Ga", 0.0, 0.0, 0.3812], ["Ga", 0.1667, 0.3333, 0.3812], ["Ga", 0.3333, 0.6667, 0.3812], ["Ga", 0.3333, 0.1667, 0.3812], ["Ga", 0.5, 0.5, 0.3812], ["Ga", 0.6667, 0.8333, 0.3812], ["Ga", 0.5, 0.0, 0.3812], ["Ga", 0.6667, 0.3333, 0.3812], ["Ga", 0.8333, 0.6667, 0.3812], ["Ga", 0.8333, 0.1667, 0.3812], ["N", 0.1667, 0.6667, 0.3674], ["N", 0.3333, 1.0, 0.3674], ["N", 0.1667, 0.1667, 0.3674], ["N", 0.3333, 0.5, 0.3674], ["N", 0.5, 0.8333, 0.3674], ["N", 0.5, 0.3333, 0.3674], ["N", 0.6667, 0.6667, 0.3674], ["N", 0.8333, 1.0, 0.3674], ["N", 0.6667, 0.1667, 0.3674], ["N", 0.8333, 0.5, 0.3674], ["N", 0.0, 0.8333, 0.3674], ["N", 1.0, 0.3333, 0.3674], ["H", 0.3333, 1.0, 0.3454], ["H", 0.1667, 0.1667, 0.3454], ["H", 0.3333, 0.5, 0.3454], ["H", 0.5, 0.8333, 0.3454], ["H", 0.6667, 0.6667, 0.3454], ["H", 0.6667, 0.1667, 0.3454], ["H", 0.8333, 0.5, 0.3454], ["H", 0.0, 0.8333, 0.3454], ["H", 1.0, 0.3333, 0.3454], ["Ga", 0.0058, 0.5043, 0.9985], ["Ga", 0.1685, 0.8293, 0.0018], ["Ga", 0.0142, 0.006, 0.0015], ["Ga", 0.1719, 0.332, 0.0019], ["Ga", 0.3331, 0.6623, 0.002], ["Ga", 0.3392, 0.172, 0.0012], ["Ga", 0.499, 0.5006, 0.9985], ["Ga", 0.6663, 0.8317, 0.999], ["Ga", 0.5047, 0.0006, 0.9989], ["Ga", 0.6745, 0.3433, 0.999], ["Ga", 0.8389, 0.6678, 0.9993], ["Ga", 0.834, 0.1606, 0.9972], ["N", 0.1693, 0.6647, 0.0154], ["N", 0.3383, 0.0011, 0.0131], ["N", 0.1744, 0.1698, 0.0167], ["N", 0.3372, 0.5002, 0.0154], ["N", 0.5023, 0.8343, 0.0133], ["N", 0.5062, 0.3388, 0.0137], ["N", 0.6694, 0.6669, 0.0123], ["N", 0.8377, 0.9977, 0.0125], ["N", 0.6711, 0.17, 0.0117], ["N", 0.8409, 0.5043, 0.0143], ["N", 0.0027, 0.8329, 0.0143], ["N", 0.9991, 0.3308, 0.0114], ["Ga", 0.1664, 0.6657, 0.0567], ["Ga", 0.3343, 0.0004, 0.0557], ["Ga", 0.1678, 0.1671, 0.0574], ["Ga", 0.3344, 0.4998, 0.0567], ["Ga", 0.5004, 0.8337, 0.0559], ["Ga", 0.5011, 0.3347, 0.0557], ["Ga", 0.667, 0.6663, 0.0552], ["Ga", 0.834, 0.9999, 0.0554], ["Ga", 0.6676, 0.1677, 0.055], ["Ga", 0.8346, 0.5008, 0.0558], ["Ga", 0.9998, 0.8328, 0.0562], ["Ga", 0.9994, 0.3331, 0.055], ["N", 0.0, 0.5, 0.0698], ["N", 0.1667, 0.8333, 0.0698], ["N", 0.0, 0.0, 0.0698], ["N", 0.1667, 0.3333, 0.0698], ["N", 0.3333, 0.6667, 0.0698], ["N", 0.3333, 0.1667, 0.0698], ["N", 0.5, 0.5, 0.0698], ["N", 0.6667, 0.8333, 0.0698], ["N", 0.5, 0.0, 0.0698], ["N", 0.6667, 0.3333, 0.0698], ["N", 0.8333, 0.6667, 0.0698], ["N", 0.8333, 0.1667, 0.0698], ["Ga", 0.0, 0.5, 0.1121], ["Ga", 0.1667, 0.8333, 0.1121], ["Ga", 0.0, 0.0, 0.1121], ["Ga", 0.1667, 0.3333, 0.1121], ["Ga", 0.3333, 0.6667, 0.1121], ["Ga", 0.3333, 0.1667, 0.1121], ["Ga", 0.5, 0.5, 0.1121], ["Ga", 0.6667, 0.8333, 0.1121], ["Ga", 0.5, 0.0, 0.1121], ["Ga", 0.6667, 0.3333, 0.1121], ["Ga", 0.8333, 0.6667, 0.1121], ["Ga", 0.8333, 0.1667, 0.1121], ["N", 0.1667, 0.6667, 0.1259], ["N", 0.3333, 1.0, 0.1259], ["N", 0.1667, 0.1667, 0.1259], ["N", 0.3333, 0.5, 0.1259], ["N", 0.5, 0.8333, 0.1259], ["N", 0.5, 0.3333, 0.1259], ["N", 0.6667, 0.6667, 0.1259], ["N", 0.8333, 1.0, 0.1259], ["N", 0.6667, 0.1667, 0.1259], ["N", 0.8333, 0.5, 0.1259], ["N", 0.0, 0.8333, 0.1259], ["N", 1.0, 0.3333, 0.1259], ["Ga", 0.1667, 0.6667, 0.1681], ["Ga", 0.3333, 1.0, 0.1681], ["Ga", 0.1667, 0.1667, 0.1681], ["Ga", 0.3333, 0.5, 0.1681], ["Ga", 0.5, 0.8333, 0.1681], ["Ga", 0.5, 0.3333, 0.1681], ["Ga", 0.6667, 0.6667, 0.1681], ["Ga", 0.8333, 1.0, 0.1681], ["Ga", 0.6667, 0.1667, 0.1681], ["Ga", 0.8333, 0.5, 0.1681], ["Ga", 0.0, 0.8333, 0.1681], ["Ga", 1.0, 0.3333, 0.1681], ["N", 0.0, 0.5, 0.1819], ["N", 0.1667, 0.8333, 0.1819], ["N", 0.0, 0.0, 0.1819], ["N", 0.1667, 0.3333, 0.1819], ["N", 0.3333, 0.6667, 0.1819], ["N", 0.3333, 0.1667, 0.1819], ["N", 0.5, 0.5, 0.1819], ["N", 0.6667, 0.8333, 0.1819], ["N", 0.5, 0.0, 0.1819], ["N", 0.6667, 0.3333, 0.1819], ["N", 0.8333, 0.6667, 0.1819], ["N", 0.8333, 0.1667, 0.1819], ["Ga", 0.0, 0.5, 0.2242], ["Ga", 0.1667, 0.8333, 0.2242], ["Ga", 0.0, 0.0, 0.2242], ["Ga", 0.1667, 0.3333, 0.2242], ["Ga", 0.3333, 0.6667, 0.2242], ["Ga", 0.3333, 0.1667, 0.2242], ["Ga", 0.5, 0.5, 0.2242], ["Ga", 0.6667, 0.8333, 0.2242], ["Ga", 0.5, 0.0, 0.2242], ["Ga", 0.6667, 0.3333, 0.2242], ["Ga", 0.8333, 0.6667, 0.2242], ["Ga", 0.8333, 0.1667, 0.2242], ["N", 0.1667, 0.6667, 0.238], ["N", 0.3333, 1.0, 0.238], ["N", 0.1667, 0.1667, 0.238], ["N", 0.3333, 0.5, 0.238], ["N", 0.5, 0.8333, 0.238], ["N", 0.5, 0.3333, 0.238], ["N", 0.6667, 0.6667, 0.238], ["N", 0.8333, 1.0, 0.238], ["N", 0.6667, 0.1667, 0.238], ["N", 0.8333, 0.5, 0.238], ["N", 0.0, 0.8333, 0.238], ["N", 1.0, 0.3333, 0.238], ["H", 0.3333, 1.0, 0.26], ["H", 0.1667, 0.1667, 0.26], ["H", 0.3333, 0.5, 0.26], ["H", 0.5, 0.8333, 0.26], ["H", 0.6667, 0.6667, 0.26], ["H", 0.6667, 0.1667, 0.26], ["H", 0.8333, 0.5, 0.26], ["H", 0.0, 0.8333, 0.26], ["H", 1.0, 0.3333, 0.26], ["O", 0.0696, 0.921, 0.6871], ["O", 0.85, 0.4951, 0.9147], ["Mg", 0.1448, 0.0478, 0.8337], ["Be", 0.5098, 0.3668, 0.7854], ["O", 0.8234, 0.1517, 0.6465], ["Be", 0.0583, 0.8026, 0.6703], ["O", 0.1502, 0.9154, 0.8022], ["Mg", 0.2376, 0.3758, 0.8534], ["O", 0.6992, 0.3943, 0.9608], ["Be", 0.877, 0.1301, 0.7659], ["Be", 0.0229, 0.0235, 0.7455], ["O", 0.4458, 0.9932, 0.8887], ["O", 0.3548, 0.1823, 0.961], ["Be", 0.6578, 0.4516, 0.7373], ["O", 0.2764, 0.7582, 0.6883], ["Be", 0.5086, 0.7233, 0.8638], ["O", 0.7919, 0.1018, 0.9575], ["O", 0.3276, 0.2162, 0.6465], ["O", 0.5603, 0.8908, 0.7593], ["Mg", 0.5216, 0.3608, 0.9396], ["O", 0.6779, 0.1589, 0.694], ["Mg", 0.0062, 0.0512, 0.8975], ["O", 0.969, 0.5287, 0.7683], ["Mg", 0.6845, 0.4724, 0.6733], ["O", 0.1752, 0.0615, 0.7379], ["O", 0.486, 0.3889, 0.6892], ["O", 0.7984, 0.0139, 0.7878], ["Mg", 0.5264, 0.6138, 0.8154], ["O", 0.0032, 0.6567, 0.688], ["Be", 0.9316, 0.2432, 0.8714], ["Be", 0.5324, 0.138, 0.9022], ["O", 0.9975, 0.4907, 0.6442], ["O", 0.6496, 0.8248, 0.9576], ["Be", 0.0131, 0.0182, 0.6758], ["O", 0.8471, 0.5959, 0.865], ["Be", 0.7886, 0.9608, 0.9457], ["Be", 0.8246, 0.9904, 0.652], ["O", 0.2558, 0.4629, 0.9179], ["Mg", 0.719, 0.4755, 0.833], ["O", 0.8356, 0.1397, 0.8491], ["O", 0.2065, 0.952, 0.9117], ["O", 0.1784, 0.818, 0.962], ["Be", 0.5897, 0.8471, 0.7303], ["Be", 0.1806, 0.675, 0.9495], ["O", 0.624, 0.6817, 0.8546], ["Be", 0.7745, 0.7637, 0.7523], ["O", 0.7128, 0.8186, 0.73], ["O", 0.1445, 0.1696, 0.6879], ["O", 0.7577, 0.6106, 0.7512], ["O", 0.6455, 0.5559, 0.906], ["O", 0.8687, 0.9195, 0.9249], ["O", 0.2646, 0.3622, 0.7645], ["Mg", 0.4612, 0.7761, 0.9361], ["Be", 0.2976, 0.859, 0.8977], ["O", 0.3069, 0.6547, 0.6413], ["Be", 0.307, 0.6127, 0.8134], ["Be", 0.7436, 0.6221, 0.7866], ["O", 0.36, 0.1064, 0.6966], ["Be", 0.8934, 0.3848, 0.7851], ["Be", 0.2876, 0.1266, 0.9007], ["Mg", 0.3372, 0.2618, 0.7386], ["O", 0.1495, 0.7942, 0.6445], ["Mg", 0.7402, 0.2456, 0.8444], ["O", 0.3314, 0.8809, 0.7768], ["Be", 0.1144, 0.6044, 0.7535], ["O", 0.8344, 0.3988, 0.8149], ["O", 0.6942, 0.8447, 0.6408], ["O", 0.4053, 0.0331, 0.8272], ["O", 0.873, 0.3405, 0.8792], ["Be", 0.8564, 0.5233, 0.9493], ["O", 0.695, 0.7597, 0.786], ["Be", 0.5369, 0.5609, 0.8833], ["Be", 0.144, 0.7149, 0.7051], ["O", 0.4113, 0.7239, 0.8404], ["Mg", 0.0628, 0.3334, 0.7394], ["Be", 0.2928, 0.5184, 0.7637], ["O", 0.8522, 0.6765, 0.9582], ["O", 0.19, 0.3655, 0.6463], ["O", 0.1918, 0.5337, 0.7432], ["Be", 0.4456, 0.1915, 0.8265], ["Mg", 0.8442, 0.7724, 0.8504], ["Mg", 0.4706, 0.0002, 0.6894], ["Be", 0.2709, 0.3238, 0.8011], ["O", 0.1758, 0.634, 0.8199], ["O", 0.1184, 0.7319, 0.7367], ["O", 0.2192, 0.8295, 0.8663], ["Be", 0.6723, 0.1676, 0.6579], ["O", 0.0193, 0.9192, 0.8704], ["Be", 0.4934, 0.5321, 0.6862], ["Be", 0.2393, 0.7298, 0.6559], ["Mg", 0.9124, 0.6006, 0.731], ["O", 0.0667, 0.25, 0.8827], ["O", 0.4197, 0.4104, 0.872], ["Be", 0.9897, 0.8455, 0.7996], ["Be", 0.4522, 0.2871, 0.8722], ["O", 0.0133, 0.5457, 0.9594], ["Be", 0.1785, 0.3126, 0.908], ["Be", 0.7975, 0.3361, 0.9073], ["Be", 0.3326, 0.5356, 0.6547], ["O", 0.5737, 0.2868, 0.8489], ["Mg", 0.6822, 0.6763, 0.94], ["O", 0.5231, 0.8524, 0.7027], ["O", 0.388, 0.256, 0.8038], ["Be", 0.7382, 0.8128, 0.6976], ["Mg", 0.999, 0.6031, 0.8086], ["Mg", 0.8294, 0.1091, 0.7048], ["O", 0.676, 0.1934, 0.9175], ["O", 0.7516, 0.4299, 0.7133], ["Mg", 0.9992, 0.5438, 0.8803], ["Mg", 0.0172, 0.8608, 0.9433], ["O", 0.2107, 0.3246, 0.964], ["Be", 0.1381, 0.8995, 0.8806], ["Mg", 0.3283, 0.9989, 0.9475], ["Mg", 0.9395, 0.1211, 0.8195], ["O", 0.3746, 0.5695, 0.6882], ["O", 0.5276, 0.0317, 0.6476], ["O", 0.9246, 0.2766, 0.7736], ["O", 0.0799, 0.0327, 0.9645], ["O", 0.9835, 0.0307, 0.6423], ["O", 0.6774, 0.3159, 0.6482], ["Be", 0.407, 0.2354, 0.6767], ["O", 0.9373, 0.8844, 0.765], ["Be", 0.2876, 0.5981, 0.8999], ["O", 0.1862, 0.5648, 0.8732], ["Be", 0.8449, 0.9009, 0.7914], ["O", 0.5086, 0.0002, 0.9569], ["Be", 0.6195, 0.6982, 0.6535], ["O", 0.6555, 0.6635, 0.6836], ["O", 0.4886, 0.5596, 0.642], ["Be", 0.6622, 0.1077, 0.9448], ["O", 0.5277, 0.3505, 0.7532], ["Mg", 0.0007, 0.3357, 0.6629], ["Be", 0.6617, 0.881, 0.7787], ["O", 0.9316, 0.9301, 0.8191], ["O", 0.3237, 0.4742, 0.8177], ["Mg", 0.1912, 0.9104, 0.758], ["O", 0.4686, 0.6811, 0.8963], ["O", 0.3077, 0.6307, 0.9626], ["O", 0.1957, 0.1832, 0.9168], ["O", 0.6151, 0.5015, 0.8018], ["Be", 0.3005, 0.9299, 0.805], ["Be", 0.1968, 0.0574, 0.7015], ["O", 0.2725, 0.7346, 0.9184], ["O", 0.9355, 0.32, 0.7042], ["O", 0.141, 0.2177, 0.8216], ["O", 0.8795, 0.6856, 0.807], ["Be", 0.3088, 0.4772, 0.9499], ["Be", 0.4127, 0.8073, 0.7726], ["Be", 0.2034, 0.1812, 0.9521], ["Be", 0.9514, 0.5866, 0.6572], ["Be", 0.2108, 0.2421, 0.6593], ["Be", 0.2506, 0.6869, 0.85], ["O", 0.3823, 0.6578, 0.7819], ["O", 0.4875, 0.5119, 0.958], ["O", 0.8417, 0.6257, 0.6459], ["O", 0.8437, 0.9625, 0.6853], ["Be", 0.7732, 0.552, 0.8948], ["O", 0.2994, 0.1167, 0.8651], ["Be", 0.3921, 0.7158, 0.6942], ["O", 0.4594, 0.2278, 0.9057], ["Be", 0.7845, 0.3096, 0.7048], ["Be", 0.3609, 0.9967, 0.8597], ["O", 0.9518, 0.1135, 0.7394]]}, "structure_after_r2scan": {"lattice_angstrom": [[9.567, 5.524, 0.0], [-9.567, 5.524, 0.0], [0.0, 0.0, 46.345]], "sites_fractional": [["Ga", 0.0033, 0.5027, 0.6036], ["Ga", 0.1631, 0.8325, 0.6062], ["Ga", 0.0016, 0.0048, 0.6045], ["Ga", 0.1719, 0.3393, 0.6053], ["Ga", 0.3344, 0.6697, 0.6027], ["Ga", 0.3388, 0.1782, 0.6098], ["Ga", 0.5014, 0.5066, 0.6046], ["Ga", 0.6693, 0.8378, 0.602], ["Ga", 0.5032, 0.005, 0.6091], ["Ga", 0.674, 0.3349, 0.6086], ["Ga", 0.8316, 0.6629, 0.6044], ["Ga", 0.8326, 0.1664, 0.6055], ["N", 0.1671, 0.671, 0.5902], ["N", 0.3328, 0.0049, 0.5954], ["N", 0.1726, 0.1721, 0.5924], ["N", 0.3343, 0.5018, 0.59], ["N", 0.5007, 0.8393, 0.5916], ["N", 0.5067, 0.3388, 0.5939], ["N", 0.6695, 0.669, 0.5904], ["N", 0.8364, 0.0054, 0.59], ["N", 0.6676, 0.1682, 0.5921], ["N", 0.835, 0.4974, 0.5907], ["N", 0.9989, 0.835, 0.5922], ["N", 0.002, 0.3338, 0.5924], ["Ga", 0.1664, 0.6675, 0.5488], ["Ga", 0.3337, 0.0012, 0.5512], ["Ga", 0.1684, 0.1677, 0.55], ["Ga", 0.3333, 0.4998, 0.5487], ["Ga", 0.5, 0.8353, 0.5494], ["Ga", 0.5013, 0.3336, 0.5507], ["Ga", 0.6672, 0.6665, 0.5488], ["Ga", 0.8342, 0.0015, 0.5487], ["Ga", 0.6665, 0.167, 0.5502], ["Ga", 0.8326, 0.4986, 0.5493], ["Ga", 0.9999, 0.8334, 0.5497], ["Ga", 0.0001, 0.3329, 0.5496], ["N", 0.0, 0.5, 0.5356], ["N", 0.1667, 0.8333, 0.5356], ["N", 0.0, 0.0, 0.5356], ["N", 0.1667, 0.3333, 0.5356], ["N", 0.3333, 0.6667, 0.5356], ["N", 0.3333, 0.1667, 0.5356], ["N", 0.5, 0.5, 0.5356], ["N", 0.6667, 0.8333, 0.5356], ["N", 0.5, 0.0, 0.5356], ["N", 0.6667, 0.3333, 0.5356], ["N", 0.8333, 0.6667, 0.5356], ["N", 0.8333, 0.1667, 0.5356], ["Ga", 0.0, 0.5, 0.4933], ["Ga", 0.1667, 0.8333, 0.4933], ["Ga", 0.0, 0.0, 0.4933], ["Ga", 0.1667, 0.3333, 0.4933], ["Ga", 0.3333, 0.6667, 0.4933], ["Ga", 0.3333, 0.1667, 0.4933], ["Ga", 0.5, 0.5, 0.4933], ["Ga", 0.6667, 0.8333, 0.4933], ["Ga", 0.5, 0.0, 0.4933], ["Ga", 0.6667, 0.3333, 0.4933], ["Ga", 0.8333, 0.6667, 0.4933], ["Ga", 0.8333, 0.1667, 0.4933], ["N", 0.1667, 0.6667, 0.4795], ["N", 0.3333, 1.0, 0.4795], ["N", 0.1667, 0.1667, 0.4795], ["N", 0.3333, 0.5, 0.4795], ["N", 0.5, 0.8333, 0.4795], ["N", 0.5, 0.3333, 0.4795], ["N", 0.6667, 0.6667, 0.4795], ["N", 0.8333, 1.0, 0.4795], ["N", 0.6667, 0.1667, 0.4795], ["N", 0.8333, 0.5, 0.4795], ["N", 0.0, 0.8333, 0.4795], ["N", 1.0, 0.3333, 0.4795], ["Ga", 0.1667, 0.6667, 0.4373], ["Ga", 0.3333, 1.0, 0.4373], ["Ga", 0.1667, 0.1667, 0.4373], ["Ga", 0.3333, 0.5, 0.4373], ["Ga", 0.5, 0.8333, 0.4373], ["Ga", 0.5, 0.3333, 0.4373], ["Ga", 0.6667, 0.6667, 0.4373], ["Ga", 0.8333, 1.0, 0.4373], ["Ga", 0.6667, 0.1667, 0.4373], ["Ga", 0.8333, 0.5, 0.4373], ["Ga", 0.0, 0.8333, 0.4373], ["Ga", 1.0, 0.3333, 0.4373], ["N", 0.0, 0.5, 0.4235], ["N", 0.1667, 0.8333, 0.4235], ["N", 0.0, 0.0, 0.4235], ["N", 0.1667, 0.3333, 0.4235], ["N", 0.3333, 0.6667, 0.4235], ["N", 0.3333, 0.1667, 0.4235], ["N", 0.5, 0.5, 0.4235], ["N", 0.6667, 0.8333, 0.4235], ["N", 0.5, 0.0, 0.4235], ["N", 0.6667, 0.3333, 0.4235], ["N", 0.8333, 0.6667, 0.4235], ["N", 0.8333, 0.1667, 0.4235], ["Ga", 0.0, 0.5, 0.3812], ["Ga", 0.1667, 0.8333, 0.3812], ["Ga", 0.0, 0.0, 0.3812], ["Ga", 0.1667, 0.3333, 0.3812], ["Ga", 0.3333, 0.6667, 0.3812], ["Ga", 0.3333, 0.1667, 0.3812], ["Ga", 0.5, 0.5, 0.3812], ["Ga", 0.6667, 0.8333, 0.3812], ["Ga", 0.5, 0.0, 0.3812], ["Ga", 0.6667, 0.3333, 0.3812], ["Ga", 0.8333, 0.6667, 0.3812], ["Ga", 0.8333, 0.1667, 0.3812], ["N", 0.1667, 0.6667, 0.3674], ["N", 0.3333, 1.0, 0.3674], ["N", 0.1667, 0.1667, 0.3674], ["N", 0.3333, 0.5, 0.3674], ["N", 0.5, 0.8333, 0.3674], ["N", 0.5, 0.3333, 0.3674], ["N", 0.6667, 0.6667, 0.3674], ["N", 0.8333, 1.0, 0.3674], ["N", 0.6667, 0.1667, 0.3674], ["N", 0.8333, 0.5, 0.3674], ["N", 0.0, 0.8333, 0.3674], ["N", 1.0, 0.3333, 0.3674], ["H", 0.3333, 1.0, 0.3454], ["H", 0.1667, 0.1667, 0.3454], ["H", 0.3333, 0.5, 0.3454], ["H", 0.5, 0.8333, 0.3454], ["H", 0.6667, 0.6667, 0.3454], ["H", 0.6667, 0.1667, 0.3454], ["H", 0.8333, 0.5, 0.3454], ["H", 0.0, 0.8333, 0.3454], ["H", 1.0, 0.3333, 0.3454], ["Ga", 0.0008, 0.5021, 0.9987], ["Ga", 0.1642, 0.827, 0.0026], ["Ga", 0.0106, 0.004, 0.0017], ["Ga", 0.1676, 0.33, 0.0016], ["Ga", 0.3286, 0.6594, 0.0021], ["Ga", 0.3359, 0.1712, 0.0013], ["Ga", 0.4951, 0.4991, 0.9984], ["Ga", 0.6607, 0.8294, 0.9997], ["Ga", 0.5002, 0.9988, 0.9991], ["Ga", 0.6705, 0.3418, 0.9991], ["Ga", 0.8349, 0.6665, 0.9995], ["Ga", 0.8293, 0.1592, 0.9972], ["N", 0.1653, 0.6619, 0.0156], ["N", 0.3348, 0.0003, 0.0132], ["N", 0.1712, 0.1687, 0.0166], ["N", 0.3333, 0.4974, 0.0154], ["N", 0.4973, 0.8323, 0.0136], ["N", 0.5028, 0.3375, 0.0138], ["N", 0.6655, 0.6652, 0.0125], ["N", 0.8338, 0.9964, 0.0123], ["N", 0.6671, 0.1683, 0.0118], ["N", 0.8368, 0.5029, 0.0144], ["N", 0.9988, 0.8312, 0.0146], ["N", 0.9955, 0.3291, 0.0114], ["Ga", 0.166, 0.6653, 0.0568], ["Ga", 0.334, 0.0005, 0.0558], ["Ga", 0.1676, 0.1672, 0.0573], ["Ga", 0.3339, 0.4994, 0.0566], ["Ga", 0.4995, 0.8334, 0.056], ["Ga", 0.5007, 0.3346, 0.0557], ["Ga", 0.6664, 0.6659, 0.0553], ["Ga", 0.8335, 0.9998, 0.0553], ["Ga", 0.667, 0.1675, 0.055], ["Ga", 0.8342, 0.5007, 0.0559], ["Ga", 0.9992, 0.8326, 0.0563], ["Ga", 0.9989, 0.3329, 0.0549], ["N", 0.0, 0.5, 0.0698], ["N", 0.1667, 0.8333, 0.0698], ["N", 0.0, 0.0, 0.0698], ["N", 0.1667, 0.3333, 0.0698], ["N", 0.3333, 0.6667, 0.0698], ["N", 0.3333, 0.1667, 0.0698], ["N", 0.5, 0.5, 0.0698], ["N", 0.6667, 0.8333, 0.0698], ["N", 0.5, 0.0, 0.0698], ["N", 0.6667, 0.3333, 0.0698], ["N", 0.8333, 0.6667, 0.0698], ["N", 0.8333, 0.1667, 0.0698], ["Ga", 0.0, 0.5, 0.1121], ["Ga", 0.1667, 0.8333, 0.1121], ["Ga", 0.0, 0.0, 0.1121], ["Ga", 0.1667, 0.3333, 0.1121], ["Ga", 0.3333, 0.6667, 0.1121], ["Ga", 0.3333, 0.1667, 0.1121], ["Ga", 0.5, 0.5, 0.1121], ["Ga", 0.6667, 0.8333, 0.1121], ["Ga", 0.5, 0.0, 0.1121], ["Ga", 0.6667, 0.3333, 0.1121], ["Ga", 0.8333, 0.6667, 0.1121], ["Ga", 0.8333, 0.1667, 0.1121], ["N", 0.1667, 0.6667, 0.1259], ["N", 0.3333, 1.0, 0.1259], ["N", 0.1667, 0.1667, 0.1259], ["N", 0.3333, 0.5, 0.1259], ["N", 0.5, 0.8333, 0.1259], ["N", 0.5, 0.3333, 0.1259], ["N", 0.6667, 0.6667, 0.1259], ["N", 0.8333, 1.0, 0.1259], ["N", 0.6667, 0.1667, 0.1259], ["N", 0.8333, 0.5, 0.1259], ["N", 0.0, 0.8333, 0.1259], ["N", 1.0, 0.3333, 0.1259], ["Ga", 0.1667, 0.6667, 0.1681], ["Ga", 0.3333, 1.0, 0.1681], ["Ga", 0.1667, 0.1667, 0.1681], ["Ga", 0.3333, 0.5, 0.1681], ["Ga", 0.5, 0.8333, 0.1681], ["Ga", 0.5, 0.3333, 0.1681], ["Ga", 0.6667, 0.6667, 0.1681], ["Ga", 0.8333, 1.0, 0.1681], ["Ga", 0.6667, 0.1667, 0.1681], ["Ga", 0.8333, 0.5, 0.1681], ["Ga", 0.0, 0.8333, 0.1681], ["Ga", 1.0, 0.3333, 0.1681], ["N", 0.0, 0.5, 0.1819], ["N", 0.1667, 0.8333, 0.1819], ["N", 0.0, 0.0, 0.1819], ["N", 0.1667, 0.3333, 0.1819], ["N", 0.3333, 0.6667, 0.1819], ["N", 0.3333, 0.1667, 0.1819], ["N", 0.5, 0.5, 0.1819], ["N", 0.6667, 0.8333, 0.1819], ["N", 0.5, 0.0, 0.1819], ["N", 0.6667, 0.3333, 0.1819], ["N", 0.8333, 0.6667, 0.1819], ["N", 0.8333, 0.1667, 0.1819], ["Ga", 0.0, 0.5, 0.2242], ["Ga", 0.1667, 0.8333, 0.2242], ["Ga", 0.0, 0.0, 0.2242], ["Ga", 0.1667, 0.3333, 0.2242], ["Ga", 0.3333, 0.6667, 0.2242], ["Ga", 0.3333, 0.1667, 0.2242], ["Ga", 0.5, 0.5, 0.2242], ["Ga", 0.6667, 0.8333, 0.2242], ["Ga", 0.5, 0.0, 0.2242], ["Ga", 0.6667, 0.3333, 0.2242], ["Ga", 0.8333, 0.6667, 0.2242], ["Ga", 0.8333, 0.1667, 0.2242], ["N", 0.1667, 0.6667, 0.238], ["N", 0.3333, 1.0, 0.238], ["N", 0.1667, 0.1667, 0.238], ["N", 0.3333, 0.5, 0.238], ["N", 0.5, 0.8333, 0.238], ["N", 0.5, 0.3333, 0.238], ["N", 0.6667, 0.6667, 0.238], ["N", 0.8333, 1.0, 0.238], ["N", 0.6667, 0.1667, 0.238], ["N", 0.8333, 0.5, 0.238], ["N", 0.0, 0.8333, 0.238], ["N", 1.0, 0.3333, 0.238], ["H", 0.3333, 1.0, 0.26], ["H", 0.1667, 0.1667, 0.26], ["H", 0.3333, 0.5, 0.26], ["H", 0.5, 0.8333, 0.26], ["H", 0.6667, 0.6667, 0.26], ["H", 0.6667, 0.1667, 0.26], ["H", 0.8333, 0.5, 0.26], ["H", 0.0, 0.8333, 0.26], ["H", 1.0, 0.3333, 0.26], ["O", 0.0754, 0.9298, 0.689], ["O", 0.8392, 0.4969, 0.9148], ["Mg", 0.1163, 0.0374, 0.8341], ["Be", 0.5034, 0.3618, 0.7853], ["O", 0.8274, 0.155, 0.6468], ["Be", 0.0553, 0.8073, 0.6731], ["O", 0.1194, 0.9008, 0.8036], ["Mg", 0.2255, 0.4052, 0.8631], ["O", 0.6914, 0.3911, 0.9608], ["Be", 0.8593, 0.1321, 0.7665], ["Be", 0.0061, 0.0206, 0.747], ["O", 0.425, 0.9846, 0.8903], ["O", 0.3492, 0.1808, 0.9609], ["Be", 0.6021, 0.419, 0.7283], ["O", 0.2058, 0.6667, 0.6882], ["Be", 0.492, 0.7281, 0.8658], ["O", 0.7815, 0.1006, 0.9574], ["O", 0.3387, 0.2322, 0.6487], ["O", 0.5288, 0.8848, 0.7609], ["Mg", 0.5139, 0.3592, 0.9394], ["O", 0.677, 0.1541, 0.6947], ["Mg", 0.9851, 0.0414, 0.8988], ["O", 0.9508, 0.5333, 0.7709], ["Mg", 0.7034, 0.4785, 0.6731], ["O", 0.1602, 0.0569, 0.7408], ["O", 0.5134, 0.4029, 0.6935], ["O", 0.7778, 0.0156, 0.7883], ["Mg", 0.4919, 0.6064, 0.8169], ["O", 0.9662, 0.6533, 0.6871], ["Be", 0.9074, 0.2345, 0.8742], ["Be", 0.5159, 0.1325, 0.9018], ["O", 0.0172, 0.5137, 0.6446], ["O", 0.6369, 0.8224, 0.9588], ["Be", 0.0176, 0.0236, 0.6765], ["O", 0.8256, 0.587, 0.8642], ["Be", 0.7744, 0.9571, 0.9468], ["Be", 0.8279, 0.992, 0.6524], ["O", 0.2464, 0.4559, 0.9177], ["Mg", 0.6954, 0.4713, 0.832], ["O", 0.8082, 0.1284, 0.8525], ["O", 0.1885, 0.9416, 0.9138], ["O", 0.1717, 0.8125, 0.9633], ["Be", 0.5543, 0.848, 0.7304], ["Be", 0.1676, 0.6689, 0.9505], ["O", 0.6034, 0.6827, 0.8554], ["Be", 0.7425, 0.7647, 0.7517], ["O", 0.6889, 0.8341, 0.7295], ["O", 0.1431, 0.1744, 0.6886], ["O", 0.727, 0.6171, 0.7506], ["O", 0.636, 0.5582, 0.9061], ["O", 0.8523, 0.9097, 0.9269], ["O", 0.2258, 0.3579, 0.7715], ["Mg", 0.4503, 0.7783, 0.9373], ["Be", 0.2726, 0.8515, 0.9002], ["O", 0.3046, 0.648, 0.6415], ["Be", 0.2796, 0.6152, 0.818], ["Be", 0.7104, 0.621, 0.7856], ["O", 0.3593, 0.1097, 0.6972], ["Be", 0.8685, 0.3848, 0.785], ["Be", 0.272, 0.1198, 0.9007], ["Mg", 0.3, 0.2305, 0.7597], ["O", 0.1215, 0.7738, 0.6455], ["Mg", 0.725, 0.2442, 0.8453], ["O", 0.2867, 0.8477, 0.7782], ["Be", 0.0942, 0.6075, 0.7552], ["O", 0.809, 0.3914, 0.8152], ["O", 0.6965, 0.8478, 0.6412], ["O", 0.3791, 0.0095, 0.8281], ["O", 0.8578, 0.3414, 0.8793], ["Be", 0.8469, 0.5219, 0.9495], ["O", 0.6696, 0.7611, 0.7857], ["Be", 0.528, 0.5658, 0.8835], ["Be", 0.0961, 0.6753, 0.7048], ["O", 0.3889, 0.7256, 0.8435], ["Mg", 0.0481, 0.3373, 0.7406], ["Be", 0.2686, 0.5174, 0.7681], ["O", 0.8446, 0.6736, 0.9585], ["O", 0.1887, 0.3657, 0.6465], ["O", 0.1755, 0.5371, 0.747], ["Be", 0.4336, 0.1695, 0.8244], ["Mg", 0.8198, 0.765, 0.8509], ["Mg", 0.4687, 0.0105, 0.6893], ["Be", 0.2046, 0.3342, 0.8057], ["O", 0.1499, 0.6372, 0.8241], ["O", 0.085, 0.7184, 0.7355], ["O", 0.1966, 0.8141, 0.8689], ["Be", 0.6775, 0.1681, 0.6581], ["O", 0.9915, 0.9071, 0.8718], ["Be", 0.5038, 0.5401, 0.6893], ["Be", 0.1793, 0.6562, 0.655], ["Mg", 0.8751, 0.5909, 0.7355], ["O", 0.0397, 0.242, 0.887], ["O", 0.4141, 0.4144, 0.8717], ["Be", 0.9592, 0.8349, 0.8], ["Be", 0.4573, 0.3023, 0.8727], ["O", 0.0035, 0.5409, 0.9596], ["Be", 0.1525, 0.3001, 0.9122], ["Be", 0.784, 0.3367, 0.9076], ["Be", 0.3417, 0.5374, 0.6551], ["O", 0.5509, 0.2748, 0.8486], ["Mg", 0.679, 0.6832, 0.9395], ["O", 0.4638, 0.8371, 0.7051], ["O", 0.3872, 0.2266, 0.7994], ["Be", 0.7344, 0.8221, 0.6987], ["Mg", 0.9737, 0.6013, 0.8108], ["Mg", 0.8316, 0.1124, 0.706], ["O", 0.6606, 0.1921, 0.9174], ["O", 0.7388, 0.418, 0.715], ["Mg", 0.986, 0.5447, 0.8799], ["Mg", 0.0112, 0.8555, 0.9432], ["O", 0.2006, 0.3191, 0.9634], ["Be", 0.1302, 0.9132, 0.8796], ["Mg", 0.3168, 0.9941, 0.9485], ["Mg", 0.9046, 0.1007, 0.8229], ["O", 0.3763, 0.5622, 0.6889], ["O", 0.5313, 0.0367, 0.6479], ["O", 0.8904, 0.2768, 0.7704], ["O", 0.0751, 0.0272, 0.9648], ["O", 0.9843, 0.028, 0.6429], ["O", 0.6919, 0.3192, 0.6484], ["Be", 0.4128, 0.2459, 0.6801], ["O", 0.9146, 0.8828, 0.7657], ["Be", 0.2734, 0.5986, 0.9025], ["O", 0.1717, 0.5577, 0.8757], ["Be", 0.8205, 0.8982, 0.7914], ["O", 0.4992, 0.9968, 0.9571], ["Be", 0.6256, 0.7005, 0.6539], ["O", 0.6587, 0.6747, 0.6849], ["O", 0.4953, 0.5625, 0.6422], ["Be", 0.6513, 0.1071, 0.9448], ["O", 0.4998, 0.3488, 0.7525], ["Mg", 0.0031, 0.3438, 0.6636], ["Be", 0.6382, 0.8835, 0.7791], ["O", 0.9017, 0.9188, 0.8199], ["O", 0.2791, 0.4694, 0.8239], ["Mg", 0.1606, 0.8922, 0.7579], ["O", 0.4557, 0.6823, 0.8981], ["O", 0.2997, 0.624, 0.963], ["O", 0.1811, 0.175, 0.9172], ["O", 0.584, 0.4987, 0.8024], ["Be", 0.265, 0.9045, 0.8066], ["Be", 0.1998, 0.0694, 0.7037], ["O", 0.2563, 0.7272, 0.9199], ["O", 0.9331, 0.3233, 0.7042], ["O", 0.1048, 0.2013, 0.8221], ["O", 0.8462, 0.6756, 0.807], ["Be", 0.3048, 0.474, 0.9499], ["Be", 0.3849, 0.7928, 0.7746], ["Be", 0.1959, 0.1751, 0.9523], ["Be", 0.9551, 0.6123, 0.6536], ["Be", 0.2139, 0.2489, 0.6606], ["Be", 0.2302, 0.6916, 0.8539], ["O", 0.364, 0.6504, 0.787], ["O", 0.4787, 0.508, 0.9581], ["O", 0.824, 0.6182, 0.6428], ["O", 0.8457, 0.9674, 0.6861], ["Be", 0.7618, 0.5518, 0.8947], ["O", 0.2545, 0.0734, 0.8669], ["Be", 0.3524, 0.688, 0.6956], ["O", 0.445, 0.2263, 0.9039], ["Be", 0.7793, 0.3062, 0.706], ["Be", 0.3378, 0.9791, 0.8608], ["O", 0.9441, 0.1177, 0.7414]]}, "definitions": "The barrier for holes is the channel's valence edge less the insulator's, and that for electrons is the insulator's conduction edge less the channel's. By our own rule, the glass's valence edge passes over one filled level for every 20 anions, which in oxides usually puts it 0.2 to 0.7 eV under the highest, and with nitrogen can put it further. Its conduction edge passes over up to as many empty levels that are spread over fewer than ten atoms.", "run_times": ["r²SCAN and HSE06 on the channel's crystal (4 atoms): 11 s on 16 vCPUs (Intel Xeon).", "melt, quench and vibrations of the glass with PET-MAD, 6 runs (146 atoms): 2,640 to 3,391 s each on 4 vCPUs (AMD EPYC).", "r²SCAN relaxation of the glass in the DFT code, 6 runs (146 atoms): 229 to 534 s each on 16 vCPUs (AMD EPYC, Intel Xeon).", "levels of the glass in the DFT code, once with HSE06 and twice with dielectric-dependent PBE0, 6 runs (146 atoms): 226 to 505 s each on 16 vCPUs (AMD EPYC, Intel Xeon).", "melt and quench of the insulator on the channel with PET-MAD, 10 runs (331 atoms): 996 to 1,962 s each on 16 vCPUs (AMD EPYC, Intel Xeon).", "r²SCAN relaxation of the stack in the DFT code, 10 runs (421 atoms): 362 to 646 s each on 16 vCPUs (AMD EPYC, Intel Xeon)."]}